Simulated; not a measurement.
{"formula": "Tl2HgPuCl6", "space_group": "R3", "property": "magnetic ordering temperature, exchange couplings and magnons", "method": {"name": "r²SCAN+U (U = 1 eV on Pu) fit to collinear orders' energies, with a classical Monte Carlo", "program": "The DFT code and UppASD 6.0.2", "known_error": "Our tests had too few crystals with such spins to give its error."}, "notes": ["These values belong to the calculated collinear order, which may well not be the real one, and another order would have others.", "The couplings are from the energies of collinear orders, with the relaxed crystal held. 10 runs were made, in cells of up to 40 atoms. The k-meshes have 8 to 18 points.", "The Curie–Weiss temperature is much rougher than an ordering temperature, and can have the wrong sign where couplings compete.", "With the same couplings, quantum spins S would have mean-field and Curie–Weiss temperatures (S + 1)/S times as large as these classical ones.", "With a U the couplings and magnons may still be too strong. Classical spins order too low, which can hide that in the temperature.", "The remaining notes are on the crystal's structure and ground state.", "r²SCAN+U can choose the wrong magnetic order, or give one to a crystal that really has none."], "caution": "Some of these results are doubtful; see the notes after them.", "values": {"curie_temperature_K": null}, "structure": {"cell": {"a": 7.553, "c": 22.932}, "sites": [["Tl", "3a", 0, 0, 0], ["Tl", "3a", 0, 0, 0.4673], ["Hg", "3a", 0, 0, 0.1533], ["Pu", "3a", 0, 0, 0.6462], ["Cl", "9b", 0.0708, 0.7679, 0.5769], ["Cl", "9b", 0.0875, 0.3625, 0.3797]], "relaxed_in": "r²SCAN+U (U = 1 eV on Pu)", "starting_structure": "a calculated one from the Alexandria database"}, "ground_state": {"method": "r²SCAN+U", "program": "dft", "energy_above_hull_meV_per_atom": 153, "magnetic_order": "ferromagnetic", "kind_of_order_is_decided_in_this_method": false}, "notes_on_the_results": {"notes": ["Because of the f moments of Pu, none of the figures below is given as a value.", "They are fitted to E = −Σ J e·e over pairs of unit vectors, so a positive J favours parallel spins. There are 2 couplings, out to 8.8 Å, which take in those of longer bonds. The fit misses the energies by 0.00 meV per spin, where those energies span 0.15 meV per spin. The spins are Pu 4.0 μB, by the orders' net moments. Spin–orbit coupling is left out, and the functional describes the f moments of Pu badly, so what follows may be far from the truth.", "The chief couplings in meV, each with the first atom's number of such neighbours: Pu–Pu +0.03 (6 at 7.55 Å), 0.00 (6 at 8.80 Å).", "All of one atom's couplings add up to: Pu +0.18 meV.", "Cooled in UppASD, the model ends in another collinear order, 0.02 meV per spin below this order. That gain is 18.2% of the cooled state's energy. In that state the Pu–Pu pairs at 8.80 Å that are parallel in this order have a mean cosine of −1.00.", "In a classical Monte Carlo (UppASD) the cooled state orders at 0.60 K, against 0.87 K in mean field. That state isn't the collinear order that was calculated. The Curie–Weiss temperature is +0.71 K for these classical spins.", "The remaining notes are on the crystal's structure and ground state.", "The crystal's relaxation moved far from the starting structure.", "The ground state's moments on plutonium are the spins alone, without the orbital moments that spin–orbit coupling brings. The real moments on plutonium, and their order, may be quite different, or they may vanish.", "The magnetic order is undecided, since the lowest states are too close to rank with confidence. The spins lie 7.6 Å or more apart and hardly couple, so they would be paramagnetic at all but the lowest temperatures."]}, "run_times": {"this_property": ["r²SCAN+U single point, 8 runs (spin-polarised): from 49 s (20 atoms, 18 k-points) to 4.4 min (40 atoms, 12 k-points) on 16 vCPUs (Intel Xeon), summing to 15 min.", "r²SCAN+U single point, 2 runs (20 atoms, 16 k-points, spin-polarised): 76 to 93 s each on 4 vCPUs (Intel Xeon).", "UppASD, classical Heisenberg Monte Carlo temperature scan with the model's ground state (1 spin and 6 couplings per cell, supercells of some thousands of spins): 23 s on 16 vCPUs (AMD EPYC).", "Together these used 4.4 vCPU-hours."]}}